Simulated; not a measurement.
{"formula": "BaB4Se7", "space_group": "Pmn2_1", "property": "relaxed structure and formation energy", "method": {"name": "r²SCAN", "program": "dft", "known_error": "On compounds other than oxides and halides in our tests, it missed measured formation enthalpies by 0.06 eV per atom and volumes by 1.6% on average. Its competing phases and elements may have used any of our builds. Put on one zero, their energies agreed within 0.13 meV per atom in nine of ten, but about one magnetic run in fifty ended in another state."}, "notes": ["A learned potential took the relaxation's first steps, and DFT finished it. No distortion of lower symmetry was looked for, except any that an order of spins or orbitals brings, so the crystal may be unstable against one.", "The hull is built from a list of measured and predicted phases of these elements, in the same method. Most of those were relaxed by a learned potential and then loosely by DFT, which in a few left the potential's cell as it was.", "A label such as B1 counts that element's sites, in the structure's order.", "The formation energy is relative to bcc Ba, α-rhombohedral B and trigonal Se.", "Our list of phases has no other structure of this formula, so none was compared.", "The gap in r²SCAN is typically 20 to 30% too narrow, by our tests."], "values": {"formation_energy_eV_per_atom": -0.574, "energy_above_hull_meV_per_atom": 21, "cohesive_energy_eV_per_atom": 4.28, "band_gap_eV": 2.57, "gap_is_direct": false, "least_direct_gap_eV": 2.59, "density_g_per_cm3": 5.1, "volume_Å3_per_atom": 19.89, "magnetic_order": "none", "dimensions_of_bonding": 3, "is_polar": true, "nearest_neighbours_Å": {"B–Se": 2.03, "Ba–Se": 3.37}, "neighbours": {"Ba": "12 Se at 3.37 to 3.69 Å [BaSe₁₂ anticuboctahedron]", "B1 and B2": "4 Se at 2.03 to 2.17 Å", "Se1, Se2 and Se3": "2 B at 2.03 to 2.08 Å (112 to 115° apart) and 2 Ba at 3.37 to 3.69 Å", "Se4": "3 B (2 at 2.10 and 1 at 2.17 Å) and 1 Ba at 3.67 Å"}, "shortest_distances_of_other_pairs_Å": {"Ba–B": 4.02}, "lowest_mixture_of_other_formulas": [{"formula": "BaB2Se4", "space_group": "Cc", "share_of_atoms": 0.35, "formation_energy_eV_per_atom": -0.87, "structure_is_by_analogy": true}, {"formula": "BSe", "space_group": "C2/m", "share_of_atoms": 0.333, "formation_energy_eV_per_atom": -0.238, "structure_is_from": "our own calculations"}, {"formula": "Ba2B4Se13", "space_group": "P2_1/c", "share_of_atoms": 0.317, "formation_energy_eV_per_atom": -0.669, "structure_is_from": "the Materials Project"}], "energy_above_that_mixture_meV_per_atom": 21}, "structure": {"cell": {"a": 14.147, "b": 5.915, "c": 5.705}, "sites": [["Ba", "2a", 0, 0.1944, 0], ["B", "4b", 0.1241, 0.6718, 0.3965], ["B", "4b", 0.248, 0.1753, 0.4169], ["Se", "2a", 0, 0.8192, 0.5163], ["Se", "4b", 0.1251, 0.3377, 0.495], ["Se", "4b", 0.1255, 0.7111, 0.0368], ["Se", "4b", 0.2414, 0.84, 0.5375]], "relaxed_in": "r²SCAN", "before_relaxation": {"source": "a calculated one from the Alexandria database", "space_group": "Pmn2_1", "cell": {"a": 14.252, "b": 5.954, "c": 5.735}, "sites": [["Ba", "2a", 0, 0.1959, 0], ["B", "4b", 0.1241, 0.6721, 0.396], ["B", "4b", 0.248, 0.1747, 0.416], ["Se", "2a", 0, 0.8178, 0.5164], ["Se", "4b", 0.1252, 0.3375, 0.4925], ["Se", "4b", 0.1251, 0.7146, 0.0362], ["Se", "4b", 0.2412, 0.8398, 0.5365]]}}, "notes_on_the_results": {"notes": ["Through its 12 Se, Ba shares faces with 2 Ba, edges with 2 Ba and 8 B, and corners with 10 B. Through its 4 Se, B1 shares edges with 2 Ba, and corners with 3 Ba and 5 B (B–Se–B 111 to 115°). Through its 4 Se, B2 shares edges with 2 Ba, and corners with 2 Ba and 6 B (B–Se–B 111 to 115°).", "The relaxed crystal is itself among the listed phases, one from Alexandria.", "No moments survive from a start with parallel spins.", "The band gap is indirect, from Γ to a point near k = (0, 0.13, 0). At their nearest, the two edges' k-points lie 0.14 Å⁻¹ apart. The least direct gap lies at Γ. Here k is in the reciprocal axes of the conventional cell."]}, "run_times": {"relaxation_and_ground_state": ["The learned potential PET-MAD, first guess at the structure, which DFT may not use (24 atoms): 20 s on 4 vCPUs (AMD EPYC).", "r²SCAN single point (24 atoms, 18 k-points, spin-polarised): 33 s on 4 vCPUs (AMD EPYC).", "r²SCAN single point (24 atoms, 80 k-points): 13 s on 16 vCPUs (AMD EPYC).", "r²SCAN relaxation (24 atoms, 18 k-points, 5 steps): 14 s on 16 vCPUs (AMD EPYC).", "r²SCAN single point with band energies, 3 runs (24 atoms, 18 k-points): from 14 s (bands at 17 k-points) to 23 s (bands at 49 k-points) on 16 vCPUs (AMD EPYC), summing to 57 s.", "Together these used 26 vCPU-minutes."]}}